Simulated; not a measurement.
{"formula": "CdAl4Sb4S", "space_group": "R3m", "property": "point defect", "of": {"defect": "Al vacancy", "site": ["Al", "3a", 0, 0, 0.7948]}, "method": {"name": "HSE06 supercell at one k-point, with the atoms held where r²SCAN+rVV10 left them after a search in PBEsol, and corrected for its size", "program": "VASP 6.6.1, with our DFT code for the band gap and the permittivities, and pydefect 0.10.1 for the correction"}, "notes": ["Charges from +1 to −3 were calculated, in a supercell of 70 atoms whose images lie 11.4 Å apart. There, at one mean-value k-point, away from Γ, VASP relaxed 27 defect structures with PBEsol, and then, with r²SCAN+rVV10, the best at each charge that the defect held. A relaxation stops, often at its first step in the second functional, once it is predicted to gain under 4 meV more in the first or 8 meV in the second, and that gain is counted. One that runs out of steps may have up to 50 meV left. The size correction (after Kumagai and Oba) uses a static permittivity of 11.3. Of three sites it is on the one that is lowest at a charge of −3, by 0.22 and 0.32 eV in PBEsol. Its other charges were started only there, and on another site its levels may differ. Of the four sites that Al has, only three were calculated.", "The remaining notes are on the crystal's structure and ground state.", "Without spin–orbit coupling, a narrow gap in r²SCAN+rVV10 of a compound of Sb, Te, Hg or Tl can be too wide as well as too narrow.", "With spin–orbit coupling a gap in r²SCAN+rVV10 is usually too narrow, so it needn't be nearer the real one than the gap without."], "caution": "Some of these results are doubtful; see the notes after them.", "structure": {"cell": {"a": 4.325, "c": 52.529}, "sites": [["Cd", "3a", 0, 0, 0], ["Al", "3a", 0, 0, 0.1961], ["Al", "3a", 0, 0, 0.3936], ["Al", "3a", 0, 0, 0.5973], ["Al", "3a", 0, 0, 0.7948], ["Sb", "3a", 0, 0, 0.1452], ["Sb", "3a", 0, 0, 0.5465], ["Sb", "3a", 0, 0, 0.744], ["Sb", "3a", 0, 0, 0.9475], ["S", "3a", 0, 0, 0.3504]], "relaxed_in": "r²SCAN+rVV10", "starting_structure": "a calculated one, made by putting other elements into a structure from the Materials Project or the Crystallography Open Database and relaxing it with the learned potential PET-OMat"}, "values": {"host_band_gap_eV": 1.34, "stable_charges": [0, -1, -2, -3], "further_charges_may_be_stable": true, "transition_levels": [{"charges": "0/-1", "above_valence_band_eV": null, "below_conduction_band_eV": null}, {"charges": "-1/-2", "above_valence_band_eV": 0.63, "below_conduction_band_eV": 0.72}, {"charges": "-2/-3", "above_valence_band_eV": null, "below_conduction_band_eV": null}]}, "ground_state": {"method": "r²SCAN+rVV10", "program": "our DFT code", "energy_above_hull_meV_per_atom": 16, "magnetic_order": "none"}, "notes_on_the_results": {"notes": ["VASP then ran HSE06 on six of the defect's structures and on the perfect cell, with the atoms held. Those are the states that were stable in r²SCAN or might become so, and the hybrid hasn't tested any other charge. The valence-band top is the perfect cell's highest level, moved by r²SCAN's step from its k-point to the true top, and the gap of 1.3 eV is HSE06's by our DFT code. These values leave out spin–orbit coupling, which narrows the ground state's gap by 0.20 eV.", "A carrier is widely spread in the hybrid. In so small a cell its exchange with itself and the size correction then make its level too deep, so that isn't settled. In our tests such acceptors came out 0.15 to 0.35 eV deeper than measured.", "A charge of +1 isn't counted, since its last carriers may belong to the host, and stay near the defect only in so small a cell. But it may be a real state of the defect.", "A hybrid can put a charge's structures and spins in another order than r²SCAN+rVV10 does, and tends to favour bonds between anions. So any other one that r²SCAN+rVV10 had relaxed was to be repeated too, if by r²SCAN+rVV10's differences of energy it would come within 0.2 eV of being stable in HSE06, or within 0.8 eV where it has more such bonds than r²SCAN+rVV10's choice. That added one run, at a charge of 0, but that changes none of the stable states.", "As the Fermi level rises through the gap, the defect's charge seems to go from +1 to 0, then −1, then −2, then −3. (+1/0) isn't settled, and came out 0.08 eV above the valence-band top and 1.27 eV below the conduction-band bottom. (0/−1) isn't settled, and came out 0.29 eV above the valence-band top and 1.06 eV below the conduction-band bottom. (−1/−2) lies 0.63 eV above the valence-band top and 0.72 eV below the conduction-band bottom.", "At a charge of −3, its 4 nearest Sb (at first 2.66 Å away) move about 0.3 Å inwards. At a charge of −2, with one unpaired electron and 60% of the atoms' spin on two Sb, its 4 nearest Sb (at first 2.66 Å away) move about 0.25 Å inwards. At a charge of −1, with two unpaired electrons and 67% of the atoms' spin on three Sb, its 4 nearest Sb (at first 2.66 Å away) move about 0.2 Å inwards. At a charge of 0, with one unpaired electron and 69% of the atoms' spin on two Sb, its 4 nearest Sb (at first 2.66 Å away) move about 0.25 Å inwards. At a charge of +1, one Sb atom nearby moves 2.4 Å, into the empty site, and then has 3 Sb at 2.85 to 2.88 Å.", "At a charge of 0 a carrier has a wide orbital, which in so small a cell gains up to 0.07 eV too much by exchange with itself, so it may be bound that much less.", "At a charge of −1 or above, the vacancy's holes can bond the anions around it in many ways. So further starting structures brought those anions together, or moved one towards the empty site. The most promising new structures, if any, were also relaxed in r²SCAN+rVV10, and count where it finds them clearly lower. A still lower one isn't ruled out. That near the conduction-band bottom, and at so high a charge, (−2/−3) may not lie in the gap at all, given the error of the correction for the cell's size.", "Each charge's spin was chosen at a k-point that splits degenerate levels, and in PBEsol unless another came close there, so a higher one may be the true one. At a charge of +1 it has in effect become Sb on Al's site beside a vacancy of Sb. No barrier to that change was calculated, so a plain vacancy may persist, with other levels. Only the nearest neighbours are listed, so longer bonds may be left out.", "Separate calculations, on this crystal or similar ones, suggest that, at a charge of −3, the vacancy may have a lower structure than this search found, in which an atom of another element has left its own site for the empty one. So the values that this is estimated to change most aren't given, and others may be off by some tenths of an eV. The other values and notes are for the structures that were found, which may persist behind a barrier that wasn't calculated."], "on_the_method": {"known_error": "This sort of defect wasn't checked systematically, but donors' levels deeper than 0.1 eV were 0.3 eV from measured ones on average, and anion vacancies' 0.5 eV."}}, "run_times": {"this_property": ["Our DFT code, r²SCAN single point, 2 runs (10 atoms): 10 s (49 k-points) and 15 s (169 k-points) on 4 vCPUs (AMD EPYC).", "Our DFT code, r²SCAN single point with band energies, 2 runs (10 atoms, 49 k-points): 8 s (bands at 3 k-points) and 13 s (bands at 28 k-points) on 4 vCPUs (AMD EPYC).", "Our DFT code, HSE06 single point (10 atoms, 64 k-points): 55 s on 16 vCPUs (Intel Xeon).", "Our DFT code, r²SCAN single point with band energies (10 atoms, 100 k-points, bands at 4 k-points): 16 s on 4 vCPUs (Intel Xeon Platinum 8124M).", "Our DFT code, r²SCAN DFPT Γ-point phonons, permittivity and Born charges with their ground state (10 atoms, 100 k-points, 200-point k-mesh for the density and further k-points of its own for the field's response): 5.7 min on 4 vCPUs (Intel Xeon 6975P-C).", "pydefect, finite-size charge corrections, 39 runs: 1 to 4 s each on 4 vCPUs, summing to 89 s.", "Its runs, timed or not, include those on the perfect crystal, and the semilocal search for the defect's structures."]}}